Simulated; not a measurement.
{"property": "formation energy and charge levels of a defect in a 2D semiconductor or insulator", "host": "monolayer WS₂ (2H)", "formula": "WS2", "defect": "Zr on a site of S", "symbol": "Zr_S", "series": ["Atoms on a site of S, in monolayer WS₂, with what is put in changing", "Monolayers with Zr on the site of an anion, with the host changing"], "method": "Plane-wave PAW DFT in our DFT code, on a free-standing monolayer that repeats only in its plane, with no symmetry and no vibrations. r²SCAN+rVV10 made 78 rough relaxations in a cell of 48 sites at one k-point, from different sites, remade bonds, random moves and net spins, and from the lowest neutral shapes among 120 relaxations in the learned potential PET-MAD and in another. r²SCAN+rVV10 relaxed the lowest few at each charge in the main cell of 108 sites at Γ, and HSE06, which has no dispersion here, relaxed the lowest few of those, and each charge's shape at the next. r²SCAN+rVV10 also tried HSE06's lowest. rev-vdW-DF2 relaxed only r²SCAN+rVV10's lowest, or failing that HSE06's. Each of these three functionals has its own lattice, which is held. Forces were brought under 0.025 eV/Å. The charges from −2 to +2 were tried. The screened hybrid is a single point on HSE06's structure. It is r²SCAN with a share of exact exchange that follows the sheet's calculated screening, from 7% at short range to 100% at long range. Spin–orbit coupling is only in the values that name it, which are single points with any moment along the normal. Each listed charge's lowest state in the main cell was tested by our DFT code's search for lower electronic states. A charged cell is corrected to a lone defect by our own form of the dielectric-slab correction (after Komsa and others, Phys. Rev. X 4, 031044), with r²SCAN+rVV10's static polarisabilities and the far atoms' potentials.", "lab_check_and_known_error": "This kind missed its lab check for levels, sites and ionisation energies, and passed it for the type of doping. The levels were measured by tunnelling in Mo and W dichalcogenides on substrates, while these sheets are free, and are themselves uncertain by 0.1 to 0.35 eV. With spin–orbit shifts added, HSE06's one-electron levels missed 21 measured depths by 0.30 eV on average (14% of the gap, against a mark of 10%), mostly by being shallower, and ordered 87% of clearly different pairs rightly. Its charge transition levels missed 12 by 0.29 eV (15%), the screened hybrid's by 0.27 (14%), and both ordered only 55% rightly. HSE06 had the measured type of doping in 24 of 26 cases, and the site, shape or spin in 10 of 14, some of them measured on thicker crystals, and two hosts' ionisation energies missed by 3% on average. Before doubtful measurements were set aside those were 25 of 29, 10 of 15 and, for three hosts, 6%. No formation energy was checked against a measurement. In r²SCAN+rVV10, and mostly in Mo and W dichalcogenides, a cell about twice as large moved formation energies and levels by 0.02 eV on average (under 1% of the mean energy or gap), though a shallow carrier's can move by 0.2. In that functional VASP repeated 49 formation energies to 0.02 eV on average (0.7% of their mean size), and 99 levels to under 0.01 eV (0.3% of the gap). In 59 cases from across this kind, a search with three times the starts found an HSE06 state that was over 0.1 eV lower (4% of a typical gap) at 10 of 195 charges, by up to 0.85 eV, though at none in a Mo or W dichalcogenide.", "definitions": "A defect counts as named while its guests stay near their sites and no other atom leaves its own by most of a bond. Other defects of the same atoms, such as swaps, weren't searched in full. Charge transition levels are thermodynamic, between the lowest shapes and spins found at each charge, and include the weakly screened energy of charging a sheet in vacuum. Of the band gaps, only the screened hybrid's and G₀W₀'s have that energy too, so a level just beyond another method's edge (a negative depth) can be inside a free sheet's gap. The screened hybrid's depths can be a few tenths of an eV too large, as its gap is mostly wider than G₀W₀'s and lacks spin–orbit coupling. A substrate or a dielectric would narrow the gap, and make donors and acceptors shallower. A carrier spreads over the cell if its mean weight on the outer half of the atoms is over 60% of that on all. A charge that is only such a carrier isn't counted, and a method that doesn't hold a charge has no value for its levels. A defect that is positive at mid-gap acts as a donor, and one that is negative as an acceptor, while a neutral one may still be a deep trap. There two charges are given where a level lies within 0.1 eV, and a neutral defect's spread carrier counts as given up. The screening length is 2π times the in-plane polarisability. One-electron levels are Kohn–Sham eigenvalues above that method's valence band, aligned by the far atoms with no charge correction. They're among the ten bands on either side of the last filled one, less those that spread over the cell. Without spin or spin–orbit coupling each holds two electrons. HSE06's solid reservoirs have r²SCAN+rVV10's cells, which are scaled to its own minimum unless they hold layers, chains or molecules. In a limit that is rich in one of the host's elements, the monolayer sets the other's, and no further compound is considered. A method in which the monolayer is unstable against its elements has no such limits. Heights count from the bent sheet, and nearest atoms are in Å from the defect's middle, with z along the normal. Moments are Hirshfeld's. A small v is a vacancy.", "notes": ["In HSE06 the level to the charge +2 lies well inside the valence band, and isn't listed.", "In r²SCAN+rVV10 the level to the charge -2 lies well inside the conduction band, and isn't listed."], "host_values": {"lattice_constants_Å": {"HSE06": [3.159], "r²SCAN+rVV10": [3.17], "rev-vdW-DF2": [3.173]}, "bonds_in_HSE06_Å": {"W–S": [2.4]}, "band_gap_eV": {"HSE06": 2.36, "screened hybrid": 2.93, "r²SCAN+rVV10": 1.97, "rev-vdW-DF2": 1.86, "r²SCAN+rVV10 with spin–orbit coupling": 1.71, "G₀W₀ from r²SCAN, on HSE06's structure": 2.7}, "valence_band_from_the_vacuum_eV": {"HSE06": -6.11, "screened hybrid": -6.43, "r²SCAN+rVV10": -5.95, "rev-vdW-DF2": -5.93, "r²SCAN+rVV10 with spin–orbit coupling": -5.72}, "static_screening_length_in_r²SCAN+rVV10_Å": 37.7, "formation_energy_eV_per_formula_unit": {"HSE06": -2.74, "r²SCAN+rVV10": -2.55, "rev-vdW-DF2": -2.49}}, "formation_energy_when_neutral_eV": {"from hcp Zr and α-S": {"HSE06": 2.71, "r²SCAN+rVV10": 2.77, "rev-vdW-DF2": 2.79}, "on the two limits": "They are lower bounds, since a guest's own compounds with the host's elements may form first, which can raise them by several eV.", "W-rich, with Zr from hcp Zr": {"HSE06": 1.33, "r²SCAN+rVV10": 1.49, "rev-vdW-DF2": 1.54}, "S-rich, with Zr from hcp Zr": {"HSE06": 2.71, "r²SCAN+rVV10": 2.77, "rev-vdW-DF2": 2.79}}, "charge_with_the_Fermi_level_at_mid_gap": {"HSE06": "0", "screened hybrid": "0", "r²SCAN+rVV10": "0", "rev-vdW-DF2": "0"}, "charges_stable_within_the_gap": {"HSE06": [1, 0], "screened hybrid": [1, 0]}, "charge_transition_levels": [{"transition": "(+1/0)", "from_the_vacuum_eV": {"HSE06": -5.82, "screened hybrid": -5.83, "r²SCAN+rVV10": -5.81, "rev-vdW-DF2": -5.88, "r²SCAN+rVV10 with spin–orbit coupling": -5.79}, "above_the_valence_band_eV": {"HSE06": 0.3, "screened hybrid": 0.6, "r²SCAN+rVV10": 0.14, "rev-vdW-DF2": 0.05, "r²SCAN+rVV10 with spin–orbit coupling": -0.06}, "below_the_conduction_band_eV": {"HSE06": 2.07, "screened hybrid": 2.33, "r²SCAN+rVV10": 1.83, "rev-vdW-DF2": 1.81, "r²SCAN+rVV10 with spin–orbit coupling": 1.77}}, {"transition": "(0/-1)", "from_the_vacuum_eV": {"HSE06": -3.4, "screened hybrid": -3.47, "rev-vdW-DF2": -3.72}, "above_the_valence_band_eV": {"HSE06": 2.72, "screened hybrid": 2.96, "rev-vdW-DF2": 2.21}, "below_the_conduction_band_eV": {"HSE06": -0.36, "screened hybrid": -0.04, "rev-vdW-DF2": -0.34}}], "agreement_of_the_methods": "HSE06, r²SCAN+rVV10 and rev-vdW-DF2 agree on the sign of the formation energy from the elements, and span 0.08 eV, or 3% of the largest. HSE06, screened hybrid, r²SCAN+rVV10 and rev-vdW-DF2 agree on its charge at mid-gap. From the vacuum, the 4 functionals' (+1/0) levels span 0.07 eV, or 3% of HSE06's gap. From the vacuum, the 3 functionals' (0/-1) levels span 0.32 eV, or 14% of HSE06's gap.", "states": [{"charge": 1, "method": "HSE06", "net_spin_μB": 1, "structure": "One Zr lies 0.47 Å outwards and 0.50 Å sideways from a site of S, with 4 S at 2.67 (×2), 3.13 and 3.15 Å and 4 W at 2.70 (×2), 3.05 and 3.72 Å.", "largest_moments_μB": ["Zr 0.37", "W 0.32"], "Bader_charges_e": ["Zr +1.42"], "one_electron_levels_in_the_gap_eV": {"HSE06": ["0.11: up, filled, 62% on W, 28% on S, 11% on Zr", "2.19 (×2): up, empty, 37% on W, 32% on S, 32% on Zr", "1.02: down, empty, 49% on W, 26% on S, 26% on Zr", "2.27 (×2): down, empty, 39% on W, 32% on S, 29% on Zr"], "r²SCAN+rVV10 with spin–orbit coupling": ["0.45: empty", "1.50 (×2): empty", "1.57 (×2): empty"]}, "charge_correction_eV": 0.89, "nearest_atoms": ["Zr 0.00 0.00 1.93", "W -1.95 1.11 -0.14", "W -0.46 -1.58 -0.22", "W 1.13 1.17 -0.22", "S 2.61 0.24 1.50", "S 1.08 -2.40 1.51", "S -1.95 2.89 1.48", "S -3.49 0.22 1.48", "S 1.08 2.90 1.46", "S -1.98 -2.41 1.46", "S -0.44 0.24 -1.77", "W 2.70 -1.58 -0.08"]}, {"charge": 0, "method": "HSE06", "net_spin_μB": 0, "structure": "One Zr lies 0.41 Å outwards from a site of S, with 3 W at 2.74 (×2) and 2.75 Å and 6 S at 3.04 (×2), 3.05, 3.07 (×2) and 3.09 Å.", "Bader_charges_e": ["Zr +1.34"], "one_electron_levels_in_the_gap_eV": {"HSE06": ["0.27 (×2): filled, 56% on W, 26% on S, 19% on Zr"], "r²SCAN+rVV10 with spin–orbit coupling": ["0.07 (×2): filled", "0.21 (×2): filled"]}, "nearest_atoms": ["Zr 0.00 0.00 1.84", "W -1.58 0.90 -0.22", "W -0.03 -1.79 -0.23", "W 1.53 0.90 -0.23", "S 3.01 -0.01 1.45", "S 1.50 -2.62 1.45", "S -1.53 2.64 1.45", "S 1.48 2.63 1.45", "S -3.06 -0.01 1.45", "S -1.55 -2.62 1.45", "S -0.03 0.00 -1.82"]}, {"charge": -1, "method": "HSE06", "net_spin_μB": 1, "structure": "One Zr lies 0.47 Å outwards and 0.27 Å sideways from a site of S, with 4 W at 2.70, 2.77, 2.91 and 3.96 Å and 6 S at 2.78, 2.85, 2.97, 3.17, 3.25 and 3.34 Å.", "largest_moments_μB": ["Zr 0.40", "W 0.14", "W 0.09", "W 0.08"], "Bader_charges_e": ["Zr +1.29"], "one_electron_levels_in_the_gap_eV": {"HSE06": ["0.43: up, filled, 50% on W, 25% on S, 25% on Zr", "0.66: up, filled, 50% on W, 25% on S, 25% on Zr", "2.08: up, filled, 37% on W, 33% on S, 30% on Zr", "0.47: down, filled, 50% on W, 25% on S, 25% on Zr", "0.72: down, filled, 52% on W, 25% on S, 23% on Zr"]}, "charge_correction_eV": 0.7, "nearest_atoms": ["Zr 0.00 0.00 1.91", "W -1.79 0.93 -0.18", "W -0.25 -1.75 -0.22", "W 1.31 0.94 -0.25", "S 2.74 0.01 1.45", "S 1.25 -2.52 1.47", "S 1.23 2.66 1.44", "S -1.79 -2.58 1.44", "S -1.78 2.68 1.47", "S -3.31 0.04 1.46", "S -0.27 0.05 -1.80"]}], "run_times": ["r²SCAN+rVV10 single point in our DFT code (48 atoms): 13 s on 4 vCPUs (AMD EPYC).", "r²SCAN+rVV10 rough relaxations of the search, up to eight in turn, in our DFT code, 19 runs (48 atoms): 48 to 3,746 s each on 4 vCPUs (AMD EPYC 9755).", "relaxations with a learned potential, and not DFT (48 atoms): 5 s on one shared H100.", "relaxations with the learned potential PET-MAD, and not DFT (48 atoms): 79 s on 16 vCPUs (Intel Xeon).", "r²SCAN+rVV10 single point in our DFT code, 5 runs (108 atoms): 21 to 115 s each on 16 vCPUs (AMD EPYC, AMD EPYC 9755, Intel Xeon Platinum 8375C).", "r²SCAN+rVV10 relaxation in our DFT code, 9 runs (108 atoms): 76 to 364 s each on 16 vCPUs (AMD EPYC 9755, Intel Xeon 6975P-C).", "HSE06 single point in our DFT code (108 atoms): 15 s on one H200.", "HSE06 relaxation in our DFT code, 7 runs (108 atoms): 13 to 24 s each on one H100.", "HSE06 search for a lower electronic state in our DFT code, 4 runs (108 atoms): 28 to 45 s each on one H100.", "r²SCAN+rVV10 search for a lower electronic state in our DFT code, 3 runs (108 atoms): 404 to 489 s each on 16 vCPUs (AMD EPYC 9755, Intel Xeon Platinum 8259CL).", "screened hybrid single point in our DFT code (108 atoms): 20 s on one H200.", "screened hybrid single point with a search for a lower electronic state in our DFT code, 4 runs (108 atoms): 33 to 91 s each on one H100.", "rev-vdW-DF2 single point in our DFT code (108 atoms): 19 s on 16 vCPUs (AMD EPYC).", "rev-vdW-DF2 relaxation with a search for a lower electronic state in our DFT code, 4 runs (108 atoms): 65 to 227 s each on 16 vCPUs (AMD EPYC 9755, Intel Xeon 6975P-C).", "r²SCAN+rVV10 spin–orbit single point in our DFT code (108 atoms): 9 s on one H200.", "r²SCAN+rVV10 spin–orbit single point with a search for a lower electronic state in our DFT code, 3 runs (108 atoms): 18 to 36 s each on one H100."]}